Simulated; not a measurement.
{"formula": "CuScSnS3", "space_group": "P2_1/m", "property": "Bader charges", "method": {"name": "r²SCAN, with Bader's analysis of the density", "program": "our DFT code", "known_error": "In our tests on over 100 crystals, our DFT code's and VASP's mean charges of an element differed by 0.01 e in the median, and by about 0.3 e at most, in perchlorates, where our DFT code's match a calculation with all the electrons."}, "notes": ["A Bader charge is not an oxidation state: in a salt it's usually smaller, and in an alloy it also counts how the atoms share the space.", "Our own script averages the atoms' charges, and gives any maximum of the density on a bond between two like atoms of a non-metal or metalloid to those atoms.", "The values leave out spin–orbit coupling.", "The remaining notes are on the crystal's structure and ground state.", "r²SCAN puts Cu's and Ag's filled d levels too high, so such a compound's gap is typically 0.6 to 1.1 eV too narrow, and can close."], "values": {"mean_charges_e": {"Cu": 0.44, "Sc": 1.85, "Sn": 1.13, "S": -1.14}, "mean_basin_volumes_Å3": {"Cu": 12.4, "Sc": 10.2, "Sn": 22.5, "S": 25.1}}, "structure": {"cell": {"a": 3.849, "b": 9.764, "c": 6.662, "beta": 105.82}, "sites": [["Cu", "2e", 0.4496, 0.25, 0.9434], ["Sc", "2a", 0, 0, 0], ["Sn", "2e", 0.5986, 0.25, 0.5056], ["S", "2e", 0.0596, 0.25, 0.1491], ["S", "4f", 0.3795, 0.0578, 0.7375]], "relaxed_in": "r²SCAN", "starting_structure": "a calculated one from the Alexandria database"}, "ground_state": {"method": "r²SCAN", "program": "our DFT code", "energy_above_hull_meV_per_atom": 39, "magnetic_order": "none"}, "run_times": {"this_property": ["Our DFT code, r²SCAN single point with Bader charges (12 atoms, 160 k-points): 29 s on 4 vCPUs (AMD EPYC)."]}}